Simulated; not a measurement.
{"formula": "LiZn2GaSe4", "space_group": "I-42m", "property": "band gap under pressure", "method": {"name": "r²SCAN, from cells of slightly less and more volume with the shape and atoms relaxed, at 0 K", "program": "dft", "known_error": "In our tests of r²SCAN on nine mostly stiff crystals without moments, the gap's dE/d ln V was on average 1.0 eV from the measured one and its dE/dP 7 meV per GPa, though a soft crystal's error per GPa can be many times that."}, "notes": ["The remaining notes are on the crystal's structure and ground state.", "The gap in r²SCAN is typically 20 to 30% too narrow, by our tests."], "values": {"gap_slope_with_pressure_meV_per_GPa": 83.6, "gap_slope_with_log_volume_eV": -4.38, "least_direct_gap_slope_with_log_volume_eV": -4.38, "hydrostatic_bulk_modulus_GPa": 52.4}, "structure": {"cell": {"a": 5.735, "c": 11.144}, "sites": [["Li", "2a", 0, 0, 0], ["Zn", "4d", 0, 0.5, 0.25], ["Ga", "2b", 0, 0, 0.5], ["Se", "8i", 0.243, 0.243, 0.3749]], "relaxed_in": "r²SCAN", "starting_structure": "a calculated one, made by putting other elements into a structure from the Materials Project or the Crystallography Open Database and relaxing it with the learned potential PET-OMat"}, "ground_state": {"method": "r²SCAN", "program": "dft", "energy_above_hull_meV_per_atom": 2, "band_gap_eV": 2.23, "magnetic_order": "none"}, "notes_on_the_results": {"notes": ["With 2% less and more volume (steps of 0.02 in ln V), and the shape and atoms relaxed, the pressure changes by +1.09 and −1.00 GPa, which is a bulk modulus of 52.4 GPa. Each 1% of volume changes a by 0.36% and c by 0.29%.", "The r²SCAN gap changes by +89 meV when squeezed and by −87 meV when stretched, so dE/d ln V is −4.38 eV and dE/dP is 83.6 meV per GPa.", "The gap stays direct, so the least direct gap has nearly the same slope."]}, "run_times": {"this_property": ["r²SCAN relaxation in a fixed cell, 5 runs (8 atoms, 200 k-points): from 21 s (1 step) to 37 s (3 steps) on 4 vCPUs (Intel Xeon), summing to 2.4 min.", "r²SCAN single point with band energies, 3 runs (8 atoms, 75 k-points, bands at 37 k-points): 15 to 20 s each on 4 vCPUs (Intel Xeon), summing to 55 s.", "Together these used 13 vCPU-minutes."]}}